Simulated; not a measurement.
{"formula": "Pd8Au3", "space_group": "C2/m", "property": "plasma frequency and Fermi velocity", "method": {"name": "r²SCAN", "program": "The DFT code and BoltzTraP2 26.3.1", "known_error": "In our tests on 28 metals, its plasma frequencies missed the measured ones by 13% in the median and were mostly too high, most of all in the magnets Fe and FeSn, at 1.7 and 2.6 times the measured."}, "notes": ["The sums over the Fermi surface are at 300 K, without spin–orbit coupling. The plasma frequency is Drude's, unscreened. All electrons are taken to have one mean free path λ, which isn't calculated. Correlations that make electrons heavier are left out.", "These are the figures of the magnetic order that is given, and can change much with that order."], "caution": "Some of these results are doubtful; see the notes after them.", "values": {"plasma_frequency_eV": 4.55, "rms_fermi_velocity_1e5_m_per_s": 3.24, "resistivity_times_mean_free_path_1e-16_ohm_m2": 11.1, "lowest_plasma_frequency_eV": 4.31, "highest_plasma_frequency_eV": 4.69, "resistivity_times_mean_free_path_along_best_axis_1e-16_ohm_m2": 10.3, "resistivity_times_mean_free_path_along_worst_axis_1e-16_ohm_m2": 12.1, "spin_polarisation_of_current_percent": 33}, "structure": {"cell": {"a": 8.882, "b": 3.953, "c": 10.154, "beta": 105.34}, "sites": [["Pd", "4i", 0.1812, 0, 0.2716], ["Pd", "4i", 0.2722, 0, 0.9092], ["Pd", "4i", 0.3629, 0, 0.5463], ["Pd", "4i", 0.4548, 0, 0.1814], ["Au", "2a", 0, 0, 0], ["Au", "4i", 0.0922, 0, 0.6377]], "relaxed_in": "r²SCAN", "starting_structure": "a calculated one from the Alexandria database"}, "ground_state": {"method": "r²SCAN", "program": "dft", "energy_above_hull_meV_per_atom": 2, "magnetic_order": "ferromagnetic", "kind_of_order_is_decided_in_this_method": false}, "notes_on_the_results": {"notes": ["The plasma frequency is 4.69 eV along b, 4.64 at 4° from the normal to the ab plane and 4.31 at 4° from a, with a root mean square of 4.55.", "The resistivity times λ is 10.3 × 10⁻¹⁶ Ω m² along b, 11.0 at 8° from the normal to the ab plane and 12.1 at 8° from a, with a harmonic mean of 11.1.", "The mean plasma frequency is 3.71 eV for the majority spin and 2.63 eV for the minority spin, which add in squares. In these sums the two spins have 0.28 and 0.90 states per eV and atom, with root-mean-square velocities of 5.40 and 2.15 × 10⁵ m/s. With one relaxation time, the current's spin polarisation is 33%, in favour of the majority spin.", "A check of the slopes at some points suggests that the interpolation makes the plasma frequency about 5% too low.", "The remaining notes are on the crystal's structure and ground state.", "The magnetic order is undecided, since the lowest states are too close to rank with confidence. DFT often gives a metal weak moments that the real one lacks, so this one's may not be real."]}, "run_times": {"this_property": ["r²SCAN single point with band energies, 77 runs (11 atoms, 540 k-points, spin-polarised): from 38 s (bands at 124 k-points) to 3.0 min (bands at 378 k-points) on 16 vCPUs, summing to 72 min.", "BoltzTraP2, band interpolation and Boltzmann transport, 4 runs (11 atoms): from 12 s (23 bands, 124 irreducible k-points) to 53 s (23 bands, 2,452 irreducible k-points) on 4 vCPUs (AMD EPYC), summing to 1.9 min.", "BoltzTraP2, band interpolation and Boltzmann transport, 2 runs (11 atoms, 24 bands): 2.5 min (7,082 irreducible k-points) and 14 min (15,494 irreducible k-points) on 32 vCPUs (Intel Xeon).", "Together these used 28 vCPU-hours."]}}